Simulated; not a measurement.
{"formula": "BaRhV2O8", "space_group": "P-3", "property": "band gap and magnetic moments under pressure", "method": {"name": "r²SCAN, from cells of slightly less and more volume with the shape and atoms relaxed, at 0 K", "program": "dft", "known_error": "In our tests of r²SCAN on nine mostly stiff crystals without moments, the gap's dE/d ln V was on average 1.0 eV from the measured one and its dE/dP 7 meV per GPa, though a soft crystal's error per GPa can be many times that, and those tests say nothing of a magnet's slopes."}, "notes": ["The remaining notes are on the crystal's structure and ground state.", "r²SCAN can choose the wrong magnetic order, or give one to a crystal that really has none."], "caution": "Some of these results are doubtful; see the notes after them.", "values": {"gap_slope_with_pressure_meV_per_GPa": 29.5, "gap_slope_with_log_volume_eV": -1.06, "least_direct_gap_slope_with_log_volume_eV": -1.18, "log_moment_slope_with_log_volume": 0.27, "hydrostatic_bulk_modulus_GPa": 35.8}, "structure": {"cell": {"a": 5.223, "c": 7.322}, "sites": [["Ba", "1a", 0, 0, 0], ["Rh", "1b", 0, 0, 0.5], ["V", "2d", "1/3", "2/3", 0.2743], ["O", "2d", "1/3", "2/3", 0.0485], ["O", "6g", 0.0521, 0.3186, 0.3365]], "relaxed_in": "r²SCAN", "starting_structure": "a calculated one from the Alexandria database"}, "ground_state": {"method": "r²SCAN", "program": "dft", "energy_above_hull_meV_per_atom": 66, "band_gap_eV": 0.25, "magnetic_order": "antiferromagnetic", "kind_of_order_is_decided_in_this_method": false}, "notes_on_the_results": {"notes": ["With 1% less and more volume (steps of 0.01 in ln V), and the shape and atoms relaxed, in the same magnetic order, the pressure changes by +0.37 and −0.34 GPa, which is a bulk modulus of 35.8 GPa. Each 1% of volume changes a by 0.46% and c by 0.07%.", "The r²SCAN gap changes by +9 meV when squeezed and by −12 meV when stretched, so dE/d ln V is −1.06 eV and dE/dP is 29.5 meV per GPa.", "The least direct gap changes by +12 meV when squeezed and by −12 meV when stretched, so its dE/d ln V is −1.18 eV and its dE/dP is 32.9 meV per GPa.", "The integral of the spin density's size, which is 0.09 μB per atom, changes by −0.27% when squeezed and by +0.27% when stretched, so d ln m/d ln V is 0.27.", "Its elastic constants didn't settle whether the structure is mechanically stable, and these results are for it with its symmetry kept.", "The remaining notes are on the crystal's structure and ground state.", "The magnetic order is undecided, since the lowest states are too close to rank with confidence.", "The gap depends on the order: in r²SCAN and on the same k-points, another state, with a net moment of 1.0 μB per formula unit, has a gap that is 0.07 eV narrower.", "Without a U, the gap in r²SCAN of a compound with moments on an open d shell can be several times too narrow.", "The ground state leaves out spin–orbit coupling, which is strong on Rh, and can change or remove the moments, and with them the order and any gap."]}, "run_times": {"this_property": ["r²SCAN relaxation in a fixed cell, 5 runs (24 atoms, 147 k-points, spin-polarised): from 23 s (1 step) to 53 s (6 steps) on 16 vCPUs (AMD EPYC), summing to 2.9 min.", "r²SCAN single point with band energies, 3 runs (24 atoms, 147 k-points, bands at 72 k-points, spin-polarised): 23 to 34 s each on 16 vCPUs (AMD EPYC), summing to 84 s.", "Together these used 68 vCPU-minutes."]}}